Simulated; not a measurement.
{"formula": "RbSmMo2O8", "space_group": "Pbcn", "property": "refractive index and optical absorption", "method": {"name": "r²SCAN by independent particles, moved to HSE06's gap, without excitons, local fields, phonons or spin–orbit coupling", "program": "our DFT code", "known_error": "We have no test with 4f electrons held in the core, and in our tests on 54 other crystals with direct gaps over 1.2 eV, it missed the refractive index measured below the gap by 3% on average."}, "notes": ["The 4f electrons of Sm are held in the core, so every transition from or to them is missing, and the real crystal can absorb light below these onsets.", "The onsets share the error of HSE06's gap. In our tests on 35 oxides of early transition metals to which it gave over 4 eV, HSE06's gap was always wider than the measured one, mostly an edge of absorption, by 1.0 eV on average.", "The remaining notes are on the crystal's structure and ground state.", "Sm is calculated as trivalent, with its 4f electrons held in the core, so their moment and levels are left out. Its PAW file is pslibrary's, regenerated with an added f projector that was set by agreement with VASP.", "Sm's empty 4f level may really lie below the conduction band, and narrow the gap.", "The gap in r²SCAN is usually too narrow, unless a real 4f level lies inside it."], "caution": "The crystal's structure or ground state is in some doubt; see the notes after the results.", "values": {"refractive_index_at_long_wavelengths": 1.91, "electronic_permittivity": 3.67, "refractive_index_at_589_nm": 1.96, "refractive_index_at_589_nm_by_polarisation": {"along a": 1.96, "along b": 1.96, "along c": 1.95}, "birefringence_at_long_wavelengths": 0.019, "birefringence_at_589_nm": 0.018, "abbe_number": 30, "onset_of_direct_absorption_at_1_per_μm_eV": 5.37, "onset_above_band_gap_eV": 0.26, "onset_of_direct_absorption_at_10_per_μm_eV": 5.54, "direct_absorption_at_589_nm_per_μm": 0, "efficiency_of_an_ideal_solar_cell_0.5_μm_thick_by_direct_absorption_percent": 0.0}, "structure": {"cell": {"a": 5.142, "b": 19.161, "c": 8.147}, "sites": [["Rb", "4c", 0, 0.2282, 0.25], ["Sm", "4c", 0, 0.9945, 0.25], ["Mo", "8d", 0.0208, 0.4011, 0.5134], ["O", "8d", 0.1017, 0.3174, 0.9783], ["O", "8d", 0.2253, 0.4037, 0.3393], ["O", "8d", 0.2473, 0.4641, 0.0019], ["O", "8d", 0.2369, 0.41, 0.6834]], "relaxed_in": "r²SCAN", "starting_structure": "a measured one from the Crystallography Open Database"}, "ground_state": {"method": "r²SCAN", "program": "our DFT code", "energy_above_hull_meV_per_atom": 0, "magnetic_order_without_4f_moments": "none"}, "notes_on_the_results": {"notes": ["Every transition is moved up by 1.07 eV, which makes the least direct gap 5.11 eV, as in HSE06. That is also its band gap.", "The transition across r²SCAN's least direct gap, at Γ, is forbidden or nearly so: its Kane energy 2|p|²/m is under 0.01 eV. The first transition at that point whose mean Kane energy is 1 eV or more lies 0.40 eV higher.", "Some polarisation reaches 1 per μm at 5.28 eV, and at 5.46 eV all of them do, a spread of 0.18 eV. By axis, it is first reached at 5.28 eV along a, 5.46 eV along b and 5.38 eV along c.", "Up to 12 eV, the mean ε₂, smoothed by 0.1 eV, has peaks of 6.7 at 6.1 eV and 5.9 at 9.1 eV.", "The remaining notes are on the crystal's structure and ground state.", "Learned potentials relaxed some other structures of this formula and put them higher, and DFT didn't calculate them, so one may still be lower."]}, "run_times": {"this_property": ["Our DFT code, HSE06 single point with band energies (48 atoms, 8 k-points, bands at 5 k-points): 5.4 min on 32 vCPUs (AMD EPYC).", "Our DFT code, r²SCAN single point with independent-particle optics (48 atoms, 24 k-points, 12-point k-mesh for the optics, 414 bands, k·p interpolation between the k-points): 83 s on 16 vCPUs (AMD EPYC).", "Our DFT code, r²SCAN single point with independent-particle optics (48 atoms, 24 k-points, 1 k-point for the optics, 149 empty bands): 55 s on 16 vCPUs (AMD EPYC).", "Together these used 3.5 vCPU-hours."]}}